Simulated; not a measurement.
{"material": "amorphous TiZrO₄ on InAlAs₂", "family": "amorphous insulators on silicon, germanium and other cubic channels", "design": {"channel": "InAlAs2", "host": "Ti", "guest": "Zr", "share": 0.5, "nitrogen": 0}, "what": "one periodic stack of amorphous TiZrO₄ and InAlAs₂(001), with two interfaces", "formula": "Al24In24Ti23Zr23As40O104", "method": "A stack is periodic, with two abrupt interfaces on InAlAs₂(001), and has no native oxide, interlayer, hydrogen or fixed charge. Both of the channel's faces end in Al and In. The insulator has just enough extra anions to take the electrons of the faces' cut bonds. The channel is an unstrained, ordered cell of eight atoms, and not a random alloy. The insulator was melted and quenched between the faces by the learned potential PET-MAD, with every mass set to 25 u, under restraints that keep the channel whole, its back bonds free of anions, the anions apart and the film unpolarised. Then r²SCAN relaxed it for up to about eight steps at one k-point, with the channel's inner planes held, and lined up the two sides by the potentials at their atoms. The insulator's edges are medians over 6 cells of the glass alone, which PET-MAD quenched and r²SCAN relaxed. They are from PBE0 with 1/ε∞ of exact exchange, in one snapshot of PET-MAD's zero-point and 300 K vibrations. The channel's edges are HSE06's at r²SCAN's lattice, with the valence edge raised as spin–orbit coupling raises r²SCAN's. The code is our DFT code, but for the channel's lattice and spin–orbit shift and the glass's ε∞, which are VASP's.", "check_against_measurements": {"summary": "This method failed its check, against internal photoemission from one group on 12 channels and photoemission from seven groups on silicon. Between channels, a change in the insulator's conduction edge over the channel's valence edge was 0.68 eV off (root mean square), where 0.5 was allowed and predicting no change gives 0.70. A change of insulator was 0.69 eV off for electrons, against 0.64, and 0.87 for holes, against 0.92. Without silica, both were about twice as far off as predicting no change. Against internal photoemission, the conduction edges of insulators other than silica lay 0.5 eV too low on silicon, on average, and 0.5 eV too high on germanium. Barriers for holes were 0.7 eV too high on average, and Al₂O₃'s and HfO₂'s on silicon 0.9 to 2.3 eV too high. Nine of the alloy channels weren't compared, SiGe among them. The channel's gap, which the barrier for electrons subtracts, is unchecked, as are the density, the permittivity and the bonds.", "properties": {}}, "caveats": ["The potential feels no long-range field, and it sets where the ions near the interface end up, and so the interface's dipole. Melting eight pairs again in r²SCAN moved their mean barriers by up to 0.7 eV, and the standard errors leave that out.", "A stack has a gap if r²SCAN gives it over 0.3 eV at its one k-point. The others are averaged in, and the mean is unsound if they are the majority.", "By our own rule, a cell is partly crystallised if its cations' strongest Bragg peak is over half a perfect crystal's. Glassy ones have 0.15 to 0.4 of it, and some lie between.", "The hybrid's gaps of these glasses can miss those of real films by about 2 eV either way. Silica's is 9.9 eV against a measured 8.9 (Afanas'ev and Stesmans, 2000)."], "this_stack": {"electron_barrier_ev": 0.738, "hole_barrier_ev": 2.938, "r2scan_gap_at_one_k_point_ev": 1.252}, "mean_of_all_stacks": {"electron_barrier_ev": 0.778, "hole_barrier_ev": 2.897, "percent_with_a_gap": 100.0}, "partly_crystallised": false, "strongest_bragg_peak_of_the_cations": 0.24, "mean_atom_of_the_channel_faces": {"bonds_to_insulator_anions": 2.188, "bonds_to_insulator_cations": 0.25, "bonds_along_the_face": 0.0, "share_with_under_four_bonds": 0.062}, "largest_force_left_ev_angstrom": 0.087, "quench_ps": 13.8, "structure_from_learned_potential": {"lattice_angstrom": [[11.771, 0.0, 0.0], [0.0, 11.771, 0.0], [0.0, 0.0, 31.134]], "sites_fractional": [["Al", 0.0159, 0.9681, 0.4777], ["In", 0.2726, 0.2724, 0.4644], ["Al", 0.9984, 0.4689, 0.4891], ["In", 0.2819, 0.7687, 0.4736], ["Al", 0.4927, 0.9978, 0.4881], ["In", 0.7765, 0.2931, 0.4592], ["Al", 0.4716, 0.4929, 0.4975], ["In", 0.7935, 0.7703, 0.4669], ["As", 0.1117, 0.3848, 0.426], ["As", 0.3935, 0.119, 0.4243], ["As", 0.1264, 0.8691, 0.4226], ["As", 0.4015, 0.6218, 0.4296], ["As", 0.6001, 0.3842, 0.4261], ["As", 0.9016, 0.1213, 0.432], ["As", 0.6184, 0.8838, 0.4331], ["As", 0.8968, 0.6172, 0.4219], ["Al", 0.0061, 0.2512, 0.3791], ["In", 0.2539, 0.005, 0.3775], ["Al", 0.0009, 0.7484, 0.3771], ["In", 0.2553, 0.5096, 0.3796], ["Al", 0.5018, 0.2481, 0.3782], ["In", 0.7514, 0.0045, 0.3812], ["Al", 0.5071, 0.7533, 0.3811], ["In", 0.7476, 0.5034, 0.3784], ["As", 0.1142, 0.125, 0.3308], ["As", 0.3858, 0.375, 0.3308], ["As", 0.1142, 0.625, 0.3308], ["As", 0.3858, 0.875, 0.3308], ["As", 0.6142, 0.125, 0.3308], ["As", 0.8858, 0.375, 0.3308], ["As", 0.6142, 0.625, 0.3308], ["As", 0.8858, 0.875, 0.3308], ["Al", 0.0, 0.0, 0.2836], ["In", 0.25, 0.25, 0.2836], ["Al", 0.0, 0.5, 0.2836], ["In", 0.25, 0.75, 0.2836], ["Al", 0.5, 0.0, 0.2836], ["In", 0.75, 0.25, 0.2836], ["Al", 0.5, 0.5, 0.2836], ["In", 0.75, 0.75, 0.2836], ["As", 0.1142, 0.375, 0.2363], ["As", 0.3858, 0.125, 0.2363], ["As", 0.1142, 0.875, 0.2363], ["As", 0.3858, 0.625, 0.2363], ["As", 0.6142, 0.375, 0.2363], ["As", 0.8858, 0.125, 0.2363], ["As", 0.6142, 0.875, 0.2363], ["As", 0.8858, 0.625, 0.2363], ["Al", 0.0, 0.25, 0.189], ["In", 0.25, 0.0, 0.189], ["Al", 0.0, 0.75, 0.189], ["In", 0.25, 0.5, 0.189], ["Al", 0.5, 0.25, 0.189], ["In", 0.75, 0.0, 0.189], ["Al", 0.5, 0.75, 0.189], ["In", 0.75, 0.5, 0.189], ["As", 0.1142, 0.125, 0.1418], ["As", 0.3858, 0.375, 0.1418], ["As", 0.1142, 0.625, 0.1418], ["As", 0.3858, 0.875, 0.1418], ["As", 0.6142, 0.125, 0.1418], ["As", 0.8858, 0.375, 0.1418], ["As", 0.6142, 0.625, 0.1418], ["As", 0.8858, 0.875, 0.1418], ["Al", 0.9931, 0.0033, 0.0937], ["In", 0.2457, 0.2546, 0.0959], ["Al", 0.9931, 0.5061, 0.0937], ["In", 0.2456, 0.7531, 0.094], ["Al", 0.4989, 0.0024, 0.0952], ["In", 0.7545, 0.2448, 0.0928], ["Al", 0.4995, 0.5095, 0.0929], ["In", 0.7445, 0.749, 0.0895], ["As", 0.1044, 0.3756, 0.049], ["As", 0.3822, 0.1283, 0.0508], ["As", 0.1015, 0.8727, 0.0466], ["As", 0.3888, 0.6461, 0.0439], ["As", 0.6224, 0.3836, 0.0493], ["As", 0.8897, 0.1251, 0.0428], ["As", 0.6066, 0.889, 0.043], ["As", 0.8827, 0.6203, 0.0394], ["Al", 0.0125, 0.2554, 0.9921], ["In", 0.2266, 0.0206, 0.0076], ["Al", 0.974, 0.7744, 0.9934], ["In", 0.2517, 0.4995, 0.0104], ["Al", 0.4986, 0.2602, 0.0074], ["In", 0.761, 0.9914, 0.9938], ["Al", 0.455, 0.8189, 0.994], ["In", 0.7767, 0.4546, 0.9936], ["Zr", 0.8513, 0.9892, 0.8172], ["Ti", 0.3391, 0.6151, 0.5775], ["Zr", 0.251, 0.8425, 0.6589], ["O", 0.0734, 0.3175, 0.943], ["Ti", 0.045, 0.74, 0.5312], ["O", 0.2544, 0.4923, 0.9442], ["O", 0.4028, 0.3603, 0.5053], ["O", 0.8798, 0.3178, 0.9714], ["O", 0.7042, 0.0274, 0.932], ["O", 0.3896, 0.6003, 0.5244], ["Zr", 0.9132, 0.3206, 0.9034], ["O", 0.654, 0.231, 0.7634], ["Zr", 0.4476, 0.517, 0.8188], ["O", 0.0392, 0.7065, 0.7585], ["O", 0.2504, 0.2154, 0.5295], ["O", 0.8759, 0.7311, 0.6662], ["O", 0.7479, 0.4397, 0.7602], ["Zr", 0.1344, 0.55, 0.7673], ["O", 0.7207, 0.4664, 0.9295], ["Zr", 0.8168, 0.1633, 0.7358], ["O", 0.3932, 0.358, 0.9911], ["O", 0.832, 0.3803, 0.8442], ["O", 0.6298, 0.8121, 0.6958], ["O", 0.5835, 0.1554, 0.8525], ["O", 0.8283, 0.1607, 0.8038], ["Zr", 0.7034, 0.2748, 0.8264], ["O", 0.5617, 0.9354, 0.5359], ["O", 0.5309, 0.5692, 0.7628], ["O", 0.3143, 0.4912, 0.7757], ["Ti", 0.696, 0.5819, 0.7727], ["O", 0.4763, 0.5273, 0.9275], ["O", 0.4539, 0.5281, 0.6004], ["O", 0.6108, 0.499, 0.5187], ["Ti", 0.4212, 0.2264, 0.5453], ["Ti", 0.5377, 0.7587, 0.6505], ["O", 0.6408, 0.6958, 0.6201], ["O", 0.5067, 0.3224, 0.9051], ["O", 0.0178, 0.1875, 0.8832], ["O", 0.7488, 0.2381, 0.8943], ["O", 0.7869, 0.9962, 0.7477], ["O", 0.4516, 0.0509, 0.897], ["Zr", 0.5111, 0.9899, 0.8301], ["O", 0.805, 0.637, 0.7364], ["Ti", 0.0144, 0.759, 0.8154], ["O", 0.2326, 0.1851, 0.8356], ["O", 0.0267, 0.5509, 0.7053], ["O", 0.3763, 0.3622, 0.8346], ["Zr", 0.1873, 0.0806, 0.5659], ["O", 0.2928, 0.2604, 0.9143], ["O", 0.5524, 0.3403, 0.6634], ["O", 0.9765, 0.4729, 0.8883], ["O", 0.5251, 0.9033, 0.6178], ["O", 0.3421, 0.4486, 0.6696], ["O", 0.3703, 0.9103, 0.5038], ["O", 0.5178, 0.8172, 0.8606], ["O", 0.324, 0.7845, 0.9027], ["Zr", 0.6801, 0.7635, 0.8466], ["O", 0.1458, 0.8275, 0.7085], ["O", 0.0331, 0.4409, 0.6156], ["O", 0.992, 0.1269, 0.7132], ["Zr", 0.82, 0.7219, 0.6054], ["Ti", 0.0856, 0.2668, 0.7227], ["O", 0.2335, 0.9285, 0.601], ["O", 0.1309, 0.6935, 0.651], ["O", 0.9219, 0.9247, 0.8718], ["O", 0.9775, 0.737, 0.5818], ["Ti", 0.9068, 0.806, 0.9101], ["O", 0.5955, 0.4155, 0.8362], ["Zr", 0.0858, 0.9856, 0.73], ["Zr", 0.6684, 0.245, 0.6242], ["O", 0.1264, 0.8487, 0.84], ["O", 0.0729, 0.3807, 0.5241], ["Zr", 0.2779, 0.7543, 0.8381], ["Zr", 0.1693, 0.0248, 0.8314], ["Ti", 0.3674, 0.3994, 0.9357], ["O", 0.2203, 0.1797, 0.7389], ["O", 0.8726, 0.8671, 0.9706], ["O", 0.2039, 0.7488, 0.5352], ["O", 0.4163, 0.1352, 0.8002], ["O", 0.6836, 0.9434, 0.8327], ["Ti", 0.4619, 0.6876, 0.9021], ["Ti", 0.335, 0.9455, 0.9095], ["Zr", 0.1534, 0.3474, 0.5756], ["Zr", 0.4937, 0.7674, 0.7452], ["O", 0.3554, 0.9195, 0.9717], ["O", 0.4715, 0.135, 0.7065], ["Ti", 0.5972, 0.461, 0.8975], ["O", 0.4621, 0.6514, 0.6919], ["O", 0.3729, 0.7514, 0.6108], ["Zr", 0.1631, 0.5167, 0.6593], ["Ti", 0.6465, 0.9544, 0.5843], ["O", 0.3725, 0.7223, 0.7859], ["Ti", 0.8799, 0.4338, 0.621], ["O", 0.132, 0.3487, 0.6797], ["O", 0.7626, 0.759, 0.9011], ["O", 0.093, 0.0209, 0.5199], ["O", 0.4388, 0.3514, 0.7404], ["O", 0.1141, 0.1366, 0.9763], ["Zr", 0.79, 0.819, 0.7298], ["O", 0.1498, 0.6431, 0.8207], ["Ti", 0.5538, 0.2563, 0.7174], ["O", 0.9268, 0.3192, 0.734], ["Zr", 0.3583, 0.0246, 0.7319], ["O", 0.4821, 0.9329, 0.7693], ["Zr", 0.4038, 0.2125, 0.8644], ["O", 0.2421, 0.5877, 0.7141], ["O", 0.5125, 0.7491, 0.9507], ["O", 0.0202, 0.6062, 0.5081], ["O", 0.3231, 0.3139, 0.5966], ["Ti", 0.1417, 0.1956, 0.9186], ["O", 0.356, 0.6069, 0.8608], ["O", 0.1405, 0.3659, 0.7677], ["O", 0.5328, 0.2917, 0.5835], ["O", 0.9678, 0.5074, 0.7883], ["O", 0.0181, 0.7353, 0.9425], ["O", 0.8654, 0.8224, 0.7949], ["O", 0.9464, 0.8458, 0.4976], ["O", 0.8306, 0.457, 0.6739], ["O", 0.8482, 0.4339, 0.497], ["Zr", 0.2982, 0.2944, 0.7794], ["Ti", 0.8817, 0.4703, 0.7304], ["Zr", 0.392, 0.9061, 0.57], ["O", 0.3303, 0.9363, 0.8444], ["O", 0.7654, 0.6848, 0.5264], ["O", 0.2276, 0.9746, 0.7721], ["O", 0.8095, 0.3093, 0.6014], ["O", 0.0226, 0.0146, 0.7935], ["O", 0.8069, 0.5424, 0.5875], ["Ti", 0.3885, 0.5214, 0.7184], ["O", 0.2286, 0.0062, 0.6861], ["O", 0.2236, 0.5214, 0.595], ["Ti", 0.9032, 0.524, 0.8419], ["O", 0.9502, 0.8747, 0.7146], ["O", 0.6724, 0.0987, 0.5961], ["Ti", 0.4372, 0.3891, 0.6226], ["O", 0.2066, 0.0296, 0.9043], ["O", 0.7757, 0.8792, 0.5905], ["Ti", 0.6305, 0.1486, 0.9171], ["O", 0.3714, 0.0763, 0.5728], ["O", 0.7095, 0.1974, 0.6857], ["O", 0.5816, 0.1893, 0.9706], ["O", 0.3937, 0.864, 0.6971], ["Ti", 0.0228, 0.7258, 0.6967], ["O", 0.5002, 0.1407, 0.5091], ["O", 0.7601, 0.6038, 0.8255], ["O", 0.6499, 0.7542, 0.7768], ["O", 0.947, 0.6859, 0.8588], ["O", 0.1025, 0.1956, 0.5963], ["Ti", 0.7525, 0.5355, 0.5299], ["O", 0.5738, 0.6134, 0.8655]]}, "structure_after_r2scan": {"lattice_angstrom": [[11.771, 0.0, 0.0], [0.0, 11.771, 0.0], [0.0, 0.0, 31.134]], "sites_fractional": [["Al", 0.0145, 0.9689, 0.4761], ["In", 0.2748, 0.2672, 0.4653], ["Al", 0.0032, 0.4702, 0.4874], ["In", 0.2789, 0.7717, 0.4703], ["Al", 0.4958, 0.9937, 0.4883], ["In", 0.7747, 0.2883, 0.4591], ["Al", 0.474, 0.485, 0.4971], ["In", 0.7949, 0.7661, 0.4673], ["As", 0.1154, 0.3797, 0.4263], ["As", 0.3961, 0.1165, 0.4251], ["As", 0.1242, 0.8697, 0.421], ["As", 0.4017, 0.6208, 0.4307], ["As", 0.6004, 0.3814, 0.426], ["As", 0.9014, 0.1216, 0.4314], ["As", 0.6211, 0.8799, 0.4337], ["As", 0.8976, 0.6145, 0.4217], ["Al", 0.0067, 0.2511, 0.3786], ["In", 0.2547, 0.0058, 0.3773], ["Al", 0.9994, 0.7469, 0.3768], ["In", 0.2556, 0.5091, 0.38], ["Al", 0.5012, 0.2469, 0.378], ["In", 0.751, 0.003, 0.3811], ["Al", 0.5069, 0.7518, 0.3812], ["In", 0.747, 0.5024, 0.3784], ["As", 0.1142, 0.125, 0.3308], ["As", 0.3858, 0.375, 0.3308], ["As", 0.1142, 0.625, 0.3308], ["As", 0.3858, 0.875, 0.3308], ["As", 0.6142, 0.125, 0.3308], ["As", 0.8858, 0.375, 0.3308], ["As", 0.6142, 0.625, 0.3308], ["As", 0.8858, 0.875, 0.3308], ["Al", 0.0, 0.0, 0.2836], ["In", 0.25, 0.25, 0.2836], ["Al", 0.0, 0.5, 0.2836], ["In", 0.25, 0.75, 0.2836], ["Al", 0.5, 0.0, 0.2836], ["In", 0.75, 0.25, 0.2836], ["Al", 0.5, 0.5, 0.2836], ["In", 0.75, 0.75, 0.2836], ["As", 0.1142, 0.375, 0.2363], ["As", 0.3858, 0.125, 0.2363], ["As", 0.1142, 0.875, 0.2363], ["As", 0.3858, 0.625, 0.2363], ["As", 0.6142, 0.375, 0.2363], ["As", 0.8858, 0.125, 0.2363], ["As", 0.6142, 0.875, 0.2363], ["As", 0.8858, 0.625, 0.2363], ["Al", 0.0, 0.25, 0.189], ["In", 0.25, 0.0, 0.189], ["Al", 0.0, 0.75, 0.189], ["In", 0.25, 0.5, 0.189], ["Al", 0.5, 0.25, 0.189], ["In", 0.75, 0.0, 0.189], ["Al", 0.5, 0.75, 0.189], ["In", 0.75, 0.5, 0.189], ["As", 0.1142, 0.125, 0.1418], ["As", 0.3858, 0.375, 0.1418], ["As", 0.1142, 0.625, 0.1418], ["As", 0.3858, 0.875, 0.1418], ["As", 0.6142, 0.125, 0.1418], ["As", 0.8858, 0.375, 0.1418], ["As", 0.6142, 0.625, 0.1418], ["As", 0.8858, 0.875, 0.1418], ["Al", 0.9947, 0.0014, 0.0939], ["In", 0.2466, 0.2533, 0.0963], ["Al", 0.9948, 0.5042, 0.0941], ["In", 0.2477, 0.7504, 0.0947], ["Al", 0.5001, 0.0002, 0.0954], ["In", 0.7546, 0.2444, 0.0937], ["Al", 0.5002, 0.5075, 0.0935], ["In", 0.746, 0.7472, 0.0906], ["As", 0.1048, 0.3725, 0.049], ["As", 0.3808, 0.1243, 0.0512], ["As", 0.1008, 0.8673, 0.0471], ["As", 0.3895, 0.6427, 0.044], ["As", 0.6201, 0.3799, 0.0495], ["As", 0.889, 0.1233, 0.0433], ["As", 0.6053, 0.8822, 0.0436], ["As", 0.8815, 0.6164, 0.0403], ["Al", 0.0127, 0.2512, 0.9934], ["In", 0.2268, 0.0141, 0.009], ["Al", 0.9724, 0.768, 0.9954], ["In", 0.2527, 0.4956, 0.011], ["Al", 0.4968, 0.2549, 0.0084], ["In", 0.7584, 0.9871, 0.9965], ["Al", 0.4541, 0.8089, 0.9948], ["In", 0.7758, 0.4502, 0.995], ["Zr", 0.8476, 0.98, 0.8215], ["Ti", 0.3543, 0.5956, 0.5813], ["Zr", 0.2471, 0.8309, 0.6585], ["O", 0.0719, 0.3092, 0.9433], ["Ti", 0.0503, 0.743, 0.5279], ["O", 0.2515, 0.4846, 0.9445], ["O", 0.4043, 0.3532, 0.5068], ["O", 0.88, 0.3145, 0.9725], ["O", 0.7023, 0.0156, 0.9337], ["O", 0.395, 0.5899, 0.5271], ["Zr", 0.913, 0.3117, 0.9052], ["O", 0.6552, 0.223, 0.7666], ["Zr", 0.4489, 0.5021, 0.8205], ["O", 0.0405, 0.698, 0.7602], ["O", 0.2502, 0.2113, 0.5302], ["O", 0.8901, 0.7083, 0.6597], ["O", 0.7441, 0.4332, 0.7577], ["Zr", 0.1331, 0.5393, 0.7691], ["O", 0.72, 0.4588, 0.9304], ["Zr", 0.8167, 0.1563, 0.7393], ["O", 0.39, 0.3518, 0.9919], ["O", 0.8279, 0.371, 0.8457], ["O", 0.6264, 0.8037, 0.6976], ["O", 0.5827, 0.1428, 0.8563], ["O", 0.8273, 0.1505, 0.8076], ["Zr", 0.7009, 0.2616, 0.8301], ["O", 0.5601, 0.928, 0.5368], ["O", 0.5279, 0.5597, 0.7645], ["O", 0.3129, 0.479, 0.7777], ["Ti", 0.6953, 0.575, 0.7713], ["O", 0.4732, 0.5172, 0.9287], ["O", 0.4677, 0.5103, 0.6037], ["O", 0.6134, 0.4898, 0.5185], ["Ti", 0.424, 0.2174, 0.5463], ["Ti", 0.5395, 0.7478, 0.6515], ["O", 0.6444, 0.6877, 0.6213], ["O", 0.5039, 0.3114, 0.9072], ["O", 0.0141, 0.1773, 0.8847], ["O", 0.7488, 0.2283, 0.8973], ["O", 0.784, 0.9891, 0.7512], ["O", 0.4447, 0.0374, 0.8984], ["Zr", 0.5066, 0.9776, 0.8321], ["O", 0.8056, 0.6336, 0.7362], ["Ti", 0.0112, 0.7458, 0.8169], ["O", 0.2289, 0.1725, 0.8364], ["O", 0.0262, 0.5388, 0.7073], ["O", 0.3738, 0.35, 0.8371], ["Zr", 0.1861, 0.0728, 0.5658], ["O", 0.289, 0.249, 0.9159], ["O", 0.5508, 0.3222, 0.6663], ["O", 0.9772, 0.4624, 0.8885], ["O", 0.5199, 0.8885, 0.6177], ["O", 0.3429, 0.4363, 0.6718], ["O", 0.3734, 0.9061, 0.5019], ["O", 0.5138, 0.8033, 0.861], ["O", 0.3211, 0.7714, 0.904], ["Zr", 0.6785, 0.7506, 0.8478], ["O", 0.1347, 0.8168, 0.7057], ["O", 0.0364, 0.4301, 0.6165], ["O", 0.9916, 0.1143, 0.7167], ["Zr", 0.8247, 0.7124, 0.601], ["Ti", 0.087, 0.2542, 0.7247], ["O", 0.2338, 0.9211, 0.602], ["O", 0.1325, 0.6754, 0.6516], ["O", 0.9191, 0.9187, 0.8757], ["O", 0.9818, 0.7314, 0.5781], ["Ti", 0.9003, 0.8009, 0.914], ["O", 0.5936, 0.4024, 0.8384], ["Zr", 0.077, 0.9679, 0.7316], ["Zr", 0.6714, 0.232, 0.6272], ["O", 0.1225, 0.8356, 0.8415], ["O", 0.0757, 0.3852, 0.5246], ["Zr", 0.275, 0.742, 0.8391], ["Zr", 0.1642, 0.0121, 0.8331], ["Ti", 0.363, 0.3899, 0.9366], ["O", 0.2255, 0.1716, 0.7395], ["O", 0.8705, 0.8617, 0.9725], ["O", 0.2055, 0.7641, 0.5324], ["O", 0.4164, 0.1246, 0.8046], ["O", 0.6788, 0.9312, 0.8345], ["Ti", 0.4605, 0.6774, 0.9031], ["Ti", 0.3291, 0.9326, 0.9111], ["Zr", 0.1574, 0.3396, 0.5744], ["Zr", 0.4868, 0.76, 0.7464], ["O", 0.3532, 0.9091, 0.9726], ["O", 0.4709, 0.1209, 0.71], ["Ti", 0.5946, 0.4507, 0.8998], ["O", 0.46, 0.6409, 0.693], ["O", 0.3705, 0.7372, 0.6107], ["Zr", 0.1645, 0.5035, 0.6601], ["Ti", 0.643, 0.9412, 0.5858], ["O", 0.3613, 0.7152, 0.7848], ["Ti", 0.8827, 0.4227, 0.621], ["O", 0.1301, 0.3354, 0.6815], ["O", 0.7594, 0.7475, 0.9026], ["O", 0.0945, 0.0188, 0.5183], ["O", 0.4394, 0.3382, 0.7437], ["O", 0.1115, 0.1297, 0.9777], ["Zr", 0.7806, 0.8168, 0.7355], ["O", 0.1473, 0.6289, 0.8229], ["Ti", 0.552, 0.2429, 0.7208], ["O", 0.9257, 0.3088, 0.7355], ["Zr", 0.3498, 0.0136, 0.7323], ["O", 0.4752, 0.9233, 0.771], ["Zr", 0.4018, 0.2001, 0.8671], ["O", 0.2407, 0.5757, 0.7158], ["O", 0.512, 0.7402, 0.9511], ["O", 0.0348, 0.6092, 0.5032], ["O", 0.3258, 0.2967, 0.5987], ["Ti", 0.1386, 0.1843, 0.9202], ["O", 0.3576, 0.5966, 0.8605], ["O", 0.138, 0.3538, 0.7695], ["O", 0.5355, 0.2784, 0.5858], ["O", 0.9652, 0.4966, 0.7891], ["O", 0.012, 0.7265, 0.9439], ["O", 0.8577, 0.8123, 0.799], ["O", 0.9447, 0.8464, 0.496], ["O", 0.832, 0.4459, 0.6739], ["O", 0.8528, 0.4326, 0.4961], ["Zr", 0.2954, 0.284, 0.7822], ["Ti", 0.8813, 0.4596, 0.7305], ["Zr", 0.3877, 0.8925, 0.5679], ["O", 0.3248, 0.9232, 0.8458], ["O", 0.7695, 0.6768, 0.5268], ["O", 0.2203, 0.9645, 0.773], ["O", 0.811, 0.2973, 0.6027], ["O", 0.0162, 0.9982, 0.7957], ["O", 0.8114, 0.531, 0.5867], ["Ti", 0.3864, 0.5123, 0.7204], ["O", 0.2207, 0.9942, 0.6877], ["O", 0.2327, 0.5059, 0.5969], ["Ti", 0.9009, 0.5131, 0.8428], ["O", 0.9383, 0.8576, 0.7156], ["O", 0.6697, 0.0834, 0.6014], ["Ti", 0.4384, 0.3713, 0.6253], ["O", 0.1999, 0.0167, 0.9056], ["O", 0.7754, 0.87, 0.5884], ["Ti", 0.6313, 0.139, 0.9198], ["O", 0.3696, 0.0642, 0.5704], ["O", 0.712, 0.1864, 0.6888], ["O", 0.5817, 0.1816, 0.9727], ["O", 0.3869, 0.8534, 0.6981], ["Ti", 0.0161, 0.7085, 0.6962], ["O", 0.5061, 0.1354, 0.5101], ["O", 0.7568, 0.5933, 0.8244], ["O", 0.6439, 0.7452, 0.7782], ["O", 0.9421, 0.6731, 0.8594], ["O", 0.1015, 0.19, 0.5952], ["Ti", 0.7551, 0.5265, 0.5295], ["O", 0.5742, 0.6011, 0.8673]]}, "definitions": "The barrier for holes is the channel's valence edge less the insulator's, and that for electrons is the insulator's conduction edge less the channel's. By our own rule, the glass's valence edge passes over one filled level for every 20 anions, which in oxides usually puts it 0.2 to 0.7 eV under the highest, and with nitrogen can put it further. Its conduction edge passes over up to as many empty levels that are spread over fewer than ten atoms.", "run_times": ["r²SCAN and HSE06 on the channel's crystal in our DFT code (8 atoms): 322 s on 16 vCPUs (Intel Xeon).", "melt, quench and vibrations of the glass with PET-MAD, 6 runs (102 atoms): 2,194 to 2,391 s each on 4 vCPUs (AMD EPYC).", "r²SCAN relaxation of the glass in our DFT code, 6 runs (102 atoms): 197 to 499 s each on 16 vCPUs (AMD EPYC, Intel Xeon).", "levels of the glass in our DFT code, once with HSE06 and twice with dielectric-dependent PBE0, 6 runs (102 atoms): 235 to 351 s each on 16 vCPUs (AMD EPYC, Intel Xeon).", "melt and quench of the insulator on the channel with PET-MAD, 10 runs (238 atoms): 1,119 to 3,636 s each on 16 vCPUs (AMD EPYC).", "r²SCAN relaxation of the stack in our DFT code, 10 runs (238 atoms): 207 to 427 s each on 16 vCPUs (AMD EPYC, Intel Xeon)."]}